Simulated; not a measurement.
{"formula": "SrCa19", "space_group": "P4/mmm", "property": "surface energy and work function", "of": {"face": "(1 0 0)", "terminations": ["10 Ca, with SrCa9 at 2.80 Å beneath it as cut", "SrCa9, with 10 Ca at 2.80 Å beneath it as cut"]}, "method": {"name": "r²SCAN on a slab", "program": "dft", "known_error": "In our r²SCAN tests, work functions were 0.2 eV too low on average and up to 0.7 (37 faces of 16 crystals), and five elements' mean surface energies within 21% of measurement; compounds' are untested."}, "notes": ["The surface stress is rough: in our test on one face of a metal, it went from 0.8 to 1.9 N/m with the mesh and the thickness.", "The cut breaks 23.0 Ca–Ca (3.93 to 4.04 Å) and 2.6 Sr–Ca (3.95 to 4.04 Å) bonds per nm², for the two new faces together.", "The slab's two sides differ, so its energy and stress are their means, and any pair of numbers is in the order of the terminations.", "The slab is bare and stoichiometric. A learned potential (PET-OMat) chose its cut and starting positions, from which r²SCAN relaxed it, with its middle held. A reconstruction may have been missed, and no other thickness was tried."], "structure": {"cell": {"a": 5.591, "c": 28.009}, "sites": [["Sr", "1a", 0, 0, 0], ["Ca", "1c", 0.5, 0.5, 0], ["Ca", "2e", 0, 0.5, 0.5], ["Ca", "2g", 0, 0, 0.2031], ["Ca", "2g", 0, 0, 0.4011], ["Ca", "2h", 0.5, 0.5, 0.2035], ["Ca", "2h", 0.5, 0.5, 0.401], ["Ca", "4i", 0, 0.5, 0.1043], ["Ca", "4i", 0, 0.5, 0.3022]], "relaxed_in": "r²SCAN", "starting_structure": "a guess, made by putting other elements into another crystal's structure, and relaxing or resizing it with learned potentials", "slab": {"atoms": 40, "thickness_A": 11.2, "surface_cell": {"a": 5.59, "b": 28.01, "gamma": 90.0}}}, "values": {"mean_surface_energy_J_per_m2": 0.48, "work_function_eV": [2.77, 2.75], "mean_tensile_surface_stress_averaged_over_directions_N_per_m": 0.3, "outer_atoms_move_out_from_slab_middle_A": [{"Ca": -0.08}, {"Sr": 0.12, "Ca": -0.1}]}, "ground_state": {"method": "r²SCAN", "program": "dft", "energy_above_hull_meV_per_atom": 3, "magnetic_order": "none"}, "run_times": {"this_property": ["The learned potential PET-OMat, first guess at the structure, which DFT may not use (20 atoms): 9 s on 4 vCPUs (AMD EPYC).", "The learned potential PET-OMat, screening and relaxations of candidate slabs, 4 runs: from 26 s (at most 112 atoms, 1 face) to 95 s (at most 112 atoms, 14 faces) on 16 vCPUs (Intel Xeon), summing to 3.5 min.", "r²SCAN relaxation in a fixed cell, 4 runs (cell with vacuum, 4 steps): from 19 s (20 atoms, 49 k-points) to 3.0 min (80 atoms, 10 k-points) on 16 vCPUs, summing to 6.6 min.", "r²SCAN single point, 7 runs: from 30 s (20 atoms, 300 k-points) to 6.2 min (80 atoms, 14 k-points, cell with vacuum) on 16 vCPUs (Intel Xeon), summing to 13 min.", "Together these used 6.2 vCPU-hours.", "These runs were for 4 cuts of its faces together."]}}